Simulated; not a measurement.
{"subject": "Diffusion of Ge along the Σ5 (310)[001] symmetric tilt boundary of Ir (fcc)", "series": ["Solutes and the host's own atoms diffusing along the Σ5 (310)[001] symmetric tilt boundary of Ir (fcc), in which the moving element changes", "Diffusion of Ge along grain boundaries of Ir (fcc), in which the boundary changes", "Diffusion of Ge along the Σ5 (310)[001] symmetric tilt boundary of metals, in which the host changes"], "method": "Plane-wave PAW r²SCAN, at a cutoff of 570 eV, with no spin–orbit coupling, zero-point energy, tunnelling or entropy. The periodic cell has 176 sites and one defect, 9.8 Å from its images. Its size is fixed, as are the atoms at its second boundary, 13.8 Å away. The perfect crystal's cell has 108 sites, and meshes that are about as dense. A learned potential proposed the defect's forms and the hops between them, some of several atoms at once, within about 4.5 Å of the boundary. An optimiser of ours then relaxed on r²SCAN's forces the forms that might be lowest, and the forms and saddles of the lowest routes, aiming at 0.03 eV/Å, on 4 k-points and with a Gaussian smearing of 0.25 eV. Those runs had no spin. It passed by those of the host's hops that the potential, corrected by the case's DFT results, put about 0.3 eV or more under their route's top. Hops in which atoms pass from site to site in a ring round the cell were left out. Each relaxed hop was traced from end to end, in steps that move no atom by more than about 1 Å, so a short one may have no points but its ends and its top. No frequencies were calculated. Each energy is a single point on 23 k-points, with a search for lower electronic states, extrapolated from a smearing of 0.15 eV. There the program solves a few k-points and interpolates to the rest, and the search's trials take a coarser mesh. The other methods are such single points on r²SCAN's deciding structures, on 23 k-points, scaled to their own volume of Ir: PBEsol (330 eV, lengths × 0.9959) and RPBE (330 eV, lengths × 1.011). Lengths, charges and moments are r²SCAN's. A route is a chain of hops that carries Ge on without end, at least partly along the named direction, and its migration barrier is its highest point over that defect's lowest form. A guest and its vacancy or extra atom travel together, within about half the cell's width, so routes on which they part are left out. Each activation energy counts from the lowest state in its own cell, so where the boundary binds the mover it can have a higher one than the crystal and still carry more. An activation energy adds the cost of forming that defect from the lowest state of Ge in the same cell, with the host's atoms taken from or given to the perfect crystal.", "known_errors": "In random cases without a gap, a second search, twice as hard and on another potential, changed the easiest direction's value by 0.03 eV on average (2% of the mean value), and by over 0.1 eV in 4 of 32, and the other direction's by 0.02 eV on average (1% of the mean value), and by over 0.1 eV in 3 of 32. In tests, mostly of metals' grain boundaries, a new search in a cell of about twice the area changed the easiest direction's value by 0.15 eV on average (8% of the mean value), and by over 0.1 eV in 7 of 12, and the other direction's by 0.13 eV on average (6% of the mean value), and by over 0.1 eV in 3 of 11. One ordered boundary or interface at 0 K isn't a real one, which is more disordered and has many routes.", "lab_check": "This sort missed its lab check, of activation energies in metals. Differences between guests in one metal were off by 0.41 eV, or 148% of their measured size. Differences between metals' self-diffusion were off by 0.50 eV, or 54% of their measured size. Most guests' measurements are of the triple product, which includes segregation, and were compared with the route's top over the guest in the perfect crystal. The median of three of our higher-energy boundaries stood for a polycrystal. Each was taken in its easiest direction, though a real polycrystal needs the harder ones too.", "clean_boundary": {"method": "r²SCAN", "crystal": "fcc", "sigma": 5, "disorientation_deg": 36.87, "energy_J_m2": 1.66, "excess_volume_A": 0.41, "work_of_separation_J_m2": 5.01, "roomiest_hole_radius_A": 2.13, "roomiest_hole_radius_in_the_bulk_A": 1.92, "repeat_in_coincidence_cells": 1, "found_by": "A search of 1,660 trials on interatomic potentials, ranked by the learned PET-MAD, varied the grains' slide, the boundary's number of atoms and its repeat, at the crystal's composition. r²SCAN relaxed the lowest candidates, and this is the lowest of those that ended soundly, or the simplest that ties with it."}, "in_the_perfect_crystal": [{"defect": "Ge on a site", "searched": {"PET-MAD": {"starts": 5, "forms": 1}, "r²SCAN": {"forms": 1}}, "forms": [{"form": "A", "Ge": {"neighbours_A": {"Ir": [2.72, 2.72, 2.72, 2.72, 2.72, 2.72, 2.72, 2.72, 2.72, 2.72, 2.72, 2.72]}, "next_atom_beyond_those_A": 3.84, "Voronoi_volume_A3": 14.3, "from_the_nearest_Ir_site_A": 0.0, "Bader_charge_e": 0.73}, "over_the_lowest_form_eV": {"r²SCAN": 0.0}}], "lowest_form_over_the_lowest_state_of_Ge_here_eV": {"r²SCAN": 0.0, "PBEsol": 0.0, "RPBE": 0.0}}, {"defect": "Ge in place of Ir, with one Ir vacancy", "searched": {"PET-MAD": {"starts": 20, "forms": 6, "paths": 13}, "r²SCAN": {"forms": 2, "paths": 3}}, "forms": [{"form": "A", "Ge": {"neighbours_A": {"Ir": [2.58, 2.58, 2.58, 2.59, 2.73, 2.73, 2.87, 2.87, 2.87, 2.88, 2.99]}, "next_atom_beyond_those_A": 3.61, "Voronoi_volume_A3": 15.9, "from_the_nearest_Ir_site_A": 0.29, "Bader_charge_e": 0.7}, "emptiest_Ir_site_before_it_was_emptied": {"neighbours_A": {"Ir": [2.72, 2.72, 2.72, 2.72, 2.72, 2.72, 2.72, 2.72, 2.72, 2.72, 2.72, 2.72]}, "next_atom_beyond_those_A": 3.84, "Voronoi_volume_A3": 14.2}, "nearest_atom_to_that_site_now_A": 2.42, "Ge_to_that_A": 2.42, "over_the_lowest_form_eV": {"r²SCAN": 0.0}}, {"form": "B", "Ge": {"neighbours_A": {"Ir": [2.4, 2.4, 2.4, 2.4]}, "next_atom_beyond_those_A": 3.01, "Voronoi_volume_A3": 17.5, "from_the_nearest_Ir_site_A": 1.34, "Bader_charge_e": 0.81}, "emptiest_Ir_site_before_it_was_emptied": {"neighbours_A": {"Ir": [2.72, 2.72, 2.72, 2.72, 2.72, 2.72, 2.72, 2.72, 2.72, 2.72, 2.72, 2.72]}, "next_atom_beyond_those_A": 3.84, "Voronoi_volume_A3": 14.2}, "nearest_atom_to_that_site_now_A": 1.38, "Ge_to_that_A": 1.38, "over_the_lowest_form_eV": {"r²SCAN": 0.13}}], "lowest_form_over_the_lowest_state_of_Ge_here_eV": {"r²SCAN": 1.32, "PBEsol": 1.55, "RPBE": 1.24}, "main_hops": [{"hop": 1, "between_forms": ["A", "B"], "atoms_that_move_A": [["Ge", 1.08]], "Ge_at_the_top": {"neighbours_A": {"Ir": [2.4, 2.4, 2.4, 2.4]}, "next_atom_beyond_those_A": 3.01, "Voronoi_volume_A3": 17.5, "Bader_charge_e": 0.81}, "top": "Its higher end, as no barrier was found between the two.", "top_over_its_two_ends_eV": {"r²SCAN": [0.13, 0.0]}, "top_over_the_lowest_form_eV": {"r²SCAN": 0.13}}, {"hop": 2, "between_forms": ["A", "A"], "atoms_that_move_A": [["Ir", 2.69]], "Ir_at_the_top": {"neighbours_A": {"Ge": [2.34], "Ir": [2.5, 2.5, 2.68, 2.73, 2.73]}, "next_atom_beyond_those_A": 3.26, "Voronoi_volume_A3": 17.9, "Bader_charge_e": -0.09}, "top_over_its_two_ends_eV": {"r²SCAN": [2.17, 2.17]}, "top_over_the_lowest_form_eV": {"r²SCAN": 2.17}}], "lowest_route_in_any_direction": {"hops_in_a_repeat": 5, "repeat_A": 2.72, "highest_hop": 2, "migration_barrier_eV": {"r²SCAN": 2.17, "PBEsol": 2.32, "RPBE": 2.06}}}, {"defect": "Ge as an interstitial, or on a site beside an interstitial Ir atom", "not_calculated": "The learned potential put this defect's forms, and any routes that it found, over 1 eV above another's."}], "at_the_boundary": [{"defect": "Ge on a site", "searched": {"PET-MAD": {"starts": 23, "forms": 7}, "r²SCAN": {"forms": 3}}, "forms": [{"form": "A", "Ge": {"height_A": 1.84, "neighbours_A": {"Ir": [2.43, 2.56, 2.6, 2.6, 2.67, 2.68, 2.76, 2.76, 2.79, 2.8]}, "next_atom_beyond_those_A": 3.69, "Voronoi_volume_A3": 14.8, "from_the_nearest_Ir_site_A": 0.05, "Bader_charge_e": 0.71}, "over_the_lowest_form_eV": {"r²SCAN": 0.0}}, {"form": "B", "Ge": {"height_A": 0.62, "neighbours_A": {"Ir": [2.43, 2.58, 2.58, 2.58, 2.68, 2.85, 2.86, 2.86, 2.86]}, "next_atom_beyond_those_A": 3.28, "Voronoi_volume_A3": 15.6, "from_the_nearest_Ir_site_A": 0.05, "Bader_charge_e": 0.58}, "over_the_lowest_form_eV": {"r²SCAN": 0.06}}], "lowest_form_over_the_lowest_state_of_Ge_here_eV": {"r²SCAN": 0.0, "PBEsol": 0.0, "RPBE": 0.0}}, {"defect": "Ge in place of Ir, with one Ir vacancy", "searched": {"PET-MAD": {"starts": 169, "forms": 185, "paths": 1937}, "r²SCAN": {"forms": 34, "paths": 23, "further_tops_looked_at": 44}}, "forms": [{"form": "A", "Ge": {"height_A": 1.96, "neighbours_A": {"Ir": [2.5, 2.52, 2.52, 2.53, 2.7, 2.72, 2.72, 2.87, 2.87]}, "next_atom_beyond_those_A": 3.58, "Voronoi_volume_A3": 16.1, "from_the_nearest_Ir_site_A": 0.15, "Bader_charge_e": 0.69}, "emptiest_Ir_site_before_it_was_emptied": {"height_A": 4.19, "neighbours_A": {"Ir": [2.68, 2.7, 2.7, 2.7, 2.7, 2.7, 2.71, 2.72, 2.72, 2.73, 2.75, 2.75]}, "next_atom_beyond_those_A": 3.76, "Voronoi_volume_A3": 14.1}, "nearest_atom_to_that_site_now_A": 2.53, "Ge_to_that_A": 2.53, "over_the_lowest_form_eV": {"r²SCAN": 0.0}}, {"form": "B", "Ge": {"height_A": 0.6, "neighbours_A": {"Ir": [2.52, 2.52, 2.57, 2.6, 2.6, 2.62]}, "next_atom_beyond_those_A": 3.09, "Voronoi_volume_A3": 17.6, "from_the_nearest_Ir_site_A": 0.73, "Bader_charge_e": 0.59}, "emptiest_Ir_site_before_it_was_emptied": {"height_A": 1.81, "neighbours_A": {"Ir": [2.5, 2.64, 2.65, 2.65, 2.67, 2.68, 2.71, 2.71, 2.74, 2.74]}, "next_atom_beyond_those_A": 3.69, "Voronoi_volume_A3": 14.9}, "nearest_atom_to_that_site_now_A": 2.02, "Ge_to_that_A": 2.02, "over_the_lowest_form_eV": {"r²SCAN": 0.24}}, {"form": "C", "Ge": {"height_A": 1.13, "neighbours_A": {"Ir": [2.43, 2.44, 2.47, 2.56, 2.56, 2.69]}, "next_atom_beyond_those_A": 3.14, "Voronoi_volume_A3": 17.0, "from_the_nearest_Ir_site_A": 1.57, "Bader_charge_e": 0.67}, "emptiest_Ir_site_before_it_was_emptied": {"height_A": 1.81, "neighbours_A": {"Ir": [2.5, 2.64, 2.65, 2.65, 2.67, 2.68, 2.71, 2.71, 2.74, 2.74]}, "next_atom_beyond_those_A": 3.69, "Voronoi_volume_A3": 14.9}, "nearest_atom_to_that_site_now_A": 2.05, "Ge_to_that_A": 2.05, "host_atoms_well_off_their_sites": 1, "over_the_lowest_form_eV": {"r²SCAN": 0.51}}, {"form": "D", "Ge": {"height_A": 1.85, "neighbours_A": {"Ir": [2.42, 2.55, 2.57, 2.6, 2.64, 2.65, 2.74, 2.78, 2.82, 2.87]}, "next_atom_beyond_those_A": 3.67, "Voronoi_volume_A3": 14.7, "from_the_nearest_Ir_site_A": 0.07, "Bader_charge_e": 0.71}, "emptiest_Ir_site_before_it_was_emptied": {"height_A": 1.81, "neighbours_A": {"Ir": [2.5, 2.64, 2.65, 2.65, 2.67, 2.68, 2.71, 2.71, 2.74, 2.74]}, "next_atom_beyond_those_A": 3.69, "Voronoi_volume_A3": 14.9}, "nearest_atom_to_that_site_now_A": 2.29, "Ge_to_that_A": 3.81, "over_the_lowest_form_eV": {"r²SCAN": 0.52}}, {"form": "E", "Ge": {"height_A": 1.85, "neighbours_A": {"Ir": [2.43, 2.55, 2.59, 2.61, 2.65, 2.67, 2.77, 2.78, 2.79, 2.79]}, "next_atom_beyond_those_A": 3.68, "Voronoi_volume_A3": 14.7, "from_the_nearest_Ir_site_A": 0.08, "Bader_charge_e": 0.7}, "emptiest_Ir_site_before_it_was_emptied": {"height_A": 1.09, "neighbours_A": {"Ir": [2.72, 2.72, 2.72, 2.74, 2.74, 2.74, 2.77, 2.77, 2.78, 2.78]}, "next_atom_beyond_those_A": 3.46, "Voronoi_volume_A3": 16.6}, "nearest_atom_to_that_site_now_A": 2.68, "Ge_to_that_A": 4.81, "over_the_lowest_form_eV": {"r²SCAN": 0.52}}, {"form": "F", "Ge": {"height_A": 1.88, "neighbours_A": {"Ir": [2.42, 2.53, 2.54, 2.56, 2.59, 2.66, 2.79, 2.79, 2.85]}, "next_atom_beyond_those_A": 3.46, "Voronoi_volume_A3": 15.3, "from_the_nearest_Ir_site_A": 0.17, "Bader_charge_e": 0.7}, "emptiest_Ir_site_before_it_was_emptied": {"height_A": 0.59, "neighbours_A": {"Ir": [2.5, 2.63, 2.63, 2.64, 2.66, 2.77, 2.77, 2.78, 2.78]}, "next_atom_beyond_those_A": 3.26, "Voronoi_volume_A3": 15.4}, "nearest_atom_to_that_site_now_A": 2.13, "Ge_to_that_A": 4.8, "host_atoms_well_off_their_sites": 2, "over_the_lowest_form_eV": {"r²SCAN": 0.9}}, {"form": "G", "Ge": {"height_A": 1.84, "neighbours_A": {"Ir": [2.42, 2.55, 2.56, 2.59, 2.65, 2.67, 2.76, 2.77, 2.79, 2.83]}, "next_atom_beyond_those_A": 3.67, "Voronoi_volume_A3": 14.6, "from_the_nearest_Ir_site_A": 0.05, "Bader_charge_e": 0.72}, "emptiest_Ir_site_before_it_was_emptied": {"height_A": 0.59, "neighbours_A": {"Ir": [2.5, 2.63, 2.63, 2.64, 2.66, 2.77, 2.77, 2.78, 2.78]}, "next_atom_beyond_those_A": 3.26, "Voronoi_volume_A3": 15.4}, "nearest_atom_to_that_site_now_A": 2.36, "Ge_to_that_A": 4.6, "over_the_lowest_form_eV": {"r²SCAN": 0.95}}], "lowest_form_over_the_lowest_state_of_Ge_here_eV": {"r²SCAN": 1.0, "PBEsol": 1.26, "RPBE": 0.97}, "main_hops": [{"hop": 1, "between_forms": ["D", "C"], "atoms_that_move_A": [["Ge", 2.03], ["Ir", 1.07]], "Ge_at_the_top": {"height_A": 1.63, "neighbours_A": {"Ir": [2.33, 2.39, 2.58, 2.58, 2.78, 2.8]}, "next_atom_beyond_those_A": 3.02, "Voronoi_volume_A3": 16.7, "Bader_charge_e": 0.68}, "top_over_its_two_ends_eV": {"r²SCAN": [0.42, 0.43]}, "top_over_the_lowest_form_eV": {"r²SCAN": 0.94}}, {"hop": 2, "between_forms": ["E", "B"], "atoms_that_move_A": [["Ir", 2.98], ["Ge", 2.09]], "Ge_at_the_top": {"height_A": 1.47, "neighbours_A": {"Ir": [2.37, 2.45, 2.49, 2.6, 2.77]}, "next_atom_beyond_those_A": 3.03, "Voronoi_volume_A3": 16.4, "Bader_charge_e": 0.72}, "top_over_its_two_ends_eV": {"r²SCAN": [1.06, 1.34]}, "top_over_the_lowest_form_eV": {"r²SCAN": 1.58}}, {"hop": 3, "between_forms": ["one that isn't listed", "one that isn't listed"], "atoms_that_move_A": [["Ir", 2.7]], "Ir_at_the_top": {"height_A": 1.77, "neighbours_A": {"Ir": [2.45, 2.55, 2.6, 2.74, 2.79, 2.91, 3.1], "Ge": [2.6]}, "next_atom_beyond_those_A": 3.21, "Voronoi_volume_A3": 17.3, "Bader_charge_e": -0.04}, "top_over_the_lowest_form_eV": {"r²SCAN": 1.62}}, {"hop": 4, "between_forms": ["one that isn't listed", "F"], "atoms_that_move_A": [["Ir", 2.73], ["Ir", 0.94], ["Ir", 0.85]], "Ir_at_the_top": {"height_A": 0.13, "neighbours_A": {"Ir": [2.44, 2.53, 2.57, 2.66, 2.74, 2.86]}, "next_atom_beyond_those_A": 3.19, "Voronoi_volume_A3": 19.1, "Bader_charge_e": 0.04}, "top_over_the_lowest_form_eV": {"r²SCAN": 1.65}}, {"hop": 5, "between_forms": ["one that isn't listed", "one that isn't listed"], "atoms_that_move_A": [["Ir", 2.0]], "Ir_at_the_top": {"height_A": 0.55, "neighbours_A": {"Ir": [2.47, 2.53, 2.58, 2.69, 2.71, 2.92, 3.02]}, "next_atom_beyond_those_A": 3.35, "Voronoi_volume_A3": 19.0, "Bader_charge_e": 0.02}, "top_over_the_lowest_form_eV": {"r²SCAN": 1.68}}, {"hop": 6, "between_forms": ["D", "G"], "atoms_that_move_A": [["Ir", 2.14]], "Ir_at_the_top": {"height_A": 0.53, "neighbours_A": {"Ir": [2.54, 2.56, 2.58]}, "next_atom_beyond_those_A": 2.85, "Voronoi_volume_A3": 19.4, "Bader_charge_e": 0.05}, "top_over_its_two_ends_eV": {"r²SCAN": [1.16, 0.73]}, "top_over_the_lowest_form_eV": {"r²SCAN": 1.68}}, {"hop": 7, "between_forms": ["E", "F"], "atoms_that_move_A": [["Ir", 2.22], ["Ir", 0.89]], "Ir_at_the_top": {"height_A": 0.56, "neighbours_A": {"Ir": [2.47, 2.54, 2.56, 2.68, 2.71, 2.75]}, "next_atom_beyond_those_A": 3.22, "Voronoi_volume_A3": 19.1, "Bader_charge_e": 0.04}, "top_over_its_two_ends_eV": {"r²SCAN": [1.19, 0.81]}, "top_over_the_lowest_form_eV": {"r²SCAN": 1.71}}], "lowest_route_along_[001]": {"hops_in_a_repeat": 10, "repeat_A": {"[001]": 3.85, "[1-30]": 0.0}, "highest_hop": 6, "migration_barrier_eV": {"r²SCAN": 1.68, "PBEsol": 1.54, "RPBE": 1.49}}, "lowest_route_along_[1-30]": {"hops_in_a_repeat": 36, "repeat_A": {"[001]": 0.0, "[1-30]": 6.08}, "highest_hop": 7, "migration_barrier_eV": {"r²SCAN": 1.71, "PBEsol": 1.71, "RPBE": 1.51}}}, {"defect": "Ge as an interstitial, or on a site beside an interstitial Ir atom", "searched": {"PET-MAD": {"starts": 139, "forms": 64, "paths": 1544}, "r²SCAN": {"forms": 14, "paths": 10, "further_tops_looked_at": 27}}, "forms": [{"form": "A", "Ge": {"height_A": 0.79, "neighbours_A": {"Ir": [2.37, 2.37, 2.44, 2.47, 2.52, 2.53, 2.63, 2.8]}, "next_atom_beyond_those_A": 3.25, "Voronoi_volume_A3": 13.7, "from_the_nearest_Ir_site_A": 1.59, "Bader_charge_e": 0.74}, "host_atoms_well_off_their_sites": 1, "over_the_lowest_form_eV": {"r²SCAN": 0.0}}, {"form": "B", "Ge": {"height_A": 0.79, "neighbours_A": {"Ir": [2.38, 2.38, 2.44, 2.5, 2.5, 2.54, 2.79, 2.8]}, "next_atom_beyond_those_A": 3.28, "Voronoi_volume_A3": 14.2, "from_the_nearest_Ir_site_A": 1.39, "Bader_charge_e": 0.76}, "Ir_atom_farthest_off_a_site": {"height_A": 0.17, "neighbours_A": {"Ge": [2.44], "Ir": [2.54, 2.55, 2.61, 2.61, 2.65, 2.76, 2.8, 2.86, 2.86]}, "next_atom_beyond_those_A": 3.53, "Voronoi_volume_A3": 14.8, "from_the_nearest_Ir_site_A": 1.54}, "Ge_to_that_A": 2.44, "host_atoms_well_off_their_sites": 2, "over_the_lowest_form_eV": {"r²SCAN": 0.12}}, {"form": "C", "Ge": {"height_A": 0.69, "neighbours_A": {"Ir": [2.29, 2.37, 2.4, 2.41, 2.41, 2.57, 2.57]}, "next_atom_beyond_those_A": 2.89, "Voronoi_volume_A3": 12.4, "from_the_nearest_Ir_site_A": 2.05, "Bader_charge_e": 0.76}, "over_the_lowest_form_eV": {"r²SCAN": 0.61}}, {"form": "D", "Ge": {"height_A": 0.48, "neighbours_A": {"Ir": [2.44, 2.45, 2.5, 2.51, 2.54]}, "next_atom_beyond_those_A": 2.84, "Voronoi_volume_A3": 15.3, "from_the_nearest_Ir_site_A": 0.45, "Bader_charge_e": 0.7}, "Ir_atom_farthest_off_a_site": {"height_A": 0.04, "neighbours_A": {"Ir": [2.41, 2.56, 2.58, 2.58, 2.76, 2.77, 2.78, 2.79, 3.06], "Ge": [2.45]}, "next_atom_beyond_those_A": 3.41, "Voronoi_volume_A3": 14.3, "from_the_nearest_Ir_site_A": 1.52}, "Ge_to_that_A": 2.45, "host_atoms_well_off_their_sites": 2, "over_the_lowest_form_eV": {"r²SCAN": 1.27}}, {"form": "E", "Ge": {"height_A": 0.98, "neighbours_A": {"Ir": [2.57, 2.62, 2.7, 2.77, 2.8, 2.81, 2.82, 2.84, 2.86, 2.91]}, "next_atom_beyond_those_A": 3.4, "Voronoi_volume_A3": 16.6, "from_the_nearest_Ir_site_A": 0.12, "Bader_charge_e": 0.63}, "Ir_atom_farthest_off_a_site": {"height_A": 0.67, "neighbours_A": {"Ir": [2.39, 2.45, 2.47, 2.55, 2.59, 2.6, 2.64]}, "next_atom_beyond_those_A": 2.95, "Voronoi_volume_A3": 13.9, "from_the_nearest_Ir_site_A": 1.91}, "Ge_to_that_A": 4.39, "host_atoms_well_off_their_sites": 2, "over_the_lowest_form_eV": {"r²SCAN": 1.61}}, {"form": "F", "Ge": {"height_A": 1.05, "neighbours_A": {"Ir": [2.55, 2.64, 2.67, 2.69, 2.72, 2.75, 2.8, 2.83, 2.9, 2.94]}, "next_atom_beyond_those_A": 3.35, "Voronoi_volume_A3": 16.1, "from_the_nearest_Ir_site_A": 0.16, "Bader_charge_e": 0.65}, "Ir_atom_farthest_off_a_site": {"height_A": 1.05, "neighbours_A": {"Ir": [2.51, 2.52, 2.53, 2.55, 2.57, 2.62, 2.7, 2.75, 2.88]}, "next_atom_beyond_those_A": 3.3, "Voronoi_volume_A3": 14.6, "from_the_nearest_Ir_site_A": 1.65}, "Ge_to_that_A": 4.4, "host_atoms_well_off_their_sites": 4, "over_the_lowest_form_eV": {"r²SCAN": 1.84}}], "lowest_form_over_the_lowest_state_of_Ge_here_eV": {"r²SCAN": 0.36, "PBEsol": 0.42, "RPBE": 0.36}, "main_hops": [{"hop": 1, "between_forms": ["C", "D"], "atoms_that_move_A": [["Ge", 2.25], ["Ir", 1.99], ["Ir", 1.07]], "Ge_at_the_top": {"height_A": 0.36, "neighbours_A": {"Ir": [2.33, 2.36, 2.37, 2.41, 2.55, 2.69]}, "next_atom_beyond_those_A": 2.98, "Voronoi_volume_A3": 14.7, "Bader_charge_e": 0.75}, "top_over_its_two_ends_eV": {"r²SCAN": [1.01, 0.35]}, "top_over_the_lowest_form_eV": {"r²SCAN": 1.62}}, {"hop": 2, "between_forms": ["one that isn't listed", "one that isn't listed"], "atoms_that_move_A": [["Ir", 1.26]], "Ir_at_the_top": {"height_A": 0.38, "neighbours_A": {"Ir": [2.61, 2.62, 2.68, 2.76, 2.82, 2.84, 2.86, 3.0, 3.01, 3.04, 3.16, 3.18, 3.2, 3.25]}, "next_atom_beyond_those_A": 3.57, "Voronoi_volume_A3": 16.7, "Bader_charge_e": 0.01}, "top_over_the_lowest_form_eV": {"r²SCAN": 1.95}}, {"hop": 3, "between_forms": ["B", "F"], "atoms_that_move_A": [["Ir", 1.89], ["Ir", 1.72], ["Ir", 1.35], ["Ge", 1.24]], "Ge_at_the_top": {"height_A": 1.0, "neighbours_A": {"Ir": [2.6, 2.64, 2.64, 2.65, 2.7, 2.76, 2.87, 2.88, 2.89, 2.93, 3.02]}, "next_atom_beyond_those_A": 3.5, "Voronoi_volume_A3": 15.8, "Bader_charge_e": 0.63}, "top_over_its_two_ends_eV": {"r²SCAN": [1.89, 0.17]}, "top_over_the_lowest_form_eV": {"r²SCAN": 2.01}}, {"hop": 4, "between_forms": ["F", "E"], "atoms_that_move_A": [["Ir", 1.23], ["Ir", 0.89]], "Ir_at_the_top": {"height_A": 0.48, "neighbours_A": {"Ir": [2.64, 2.64, 2.69, 2.71, 2.74, 2.88, 3.01, 3.02, 3.03, 3.04, 3.12, 3.15, 3.22]}, "next_atom_beyond_those_A": 3.56, "Voronoi_volume_A3": 16.8, "Bader_charge_e": 0.05}, "top_over_its_two_ends_eV": {"r²SCAN": [0.21, 0.44]}, "top_over_the_lowest_form_eV": {"r²SCAN": 2.05}}], "lowest_route_along_[001]": {"hops_in_a_repeat": 6, "repeat_A": {"[001]": 3.84, "[1-30]": 0.0}, "highest_hop": 1, "migration_barrier_eV": {"r²SCAN": 1.62, "PBEsol": 1.75, "RPBE": 1.5}}, "lowest_route_along_[1-30]": {"hops_in_a_repeat": 14, "repeat_A": {"[001]": 0.0, "[1-30]": 6.08}, "highest_hop": 4, "migration_barrier_eV": {"r²SCAN": 2.05, "PBEsol": 1.97, "RPBE": 1.75}}}], "result": {"in the perfect crystal": {"carried_in_r²SCAN_by": "Ge in place of Ir, with one Ir vacancy", "activation_energy_eV": {"r²SCAN": 3.5, "PBEsol": 3.87, "RPBE": 3.3}}, "along [001]": {"carried_in_r²SCAN_by": "Ge as an interstitial, or on a site beside an interstitial Ir atom", "activation_energy_eV": {"r²SCAN": 1.98, "PBEsol": 2.17, "RPBE": 1.86}}, "along [1-30]": {"carried_in_r²SCAN_by": "Ge as an interstitial, or on a site beside an interstitial Ir atom", "activation_energy_eV": {"r²SCAN": 2.41, "PBEsol": 2.39, "RPBE": 2.11}}, "segregation_energy_eV_negative_if_bound": {"r²SCAN": -0.86, "PBEsol": -0.87, "RPBE": -0.79}, "easiest_top_over_the_lowest_state_in_the_perfect_crystal_eV": {"r²SCAN": 1.12, "PBEsol": 1.3, "RPBE": 1.07}, "easiest_direction_less_the_perfect_crystal_eV": {"r²SCAN": -1.52, "PBEsol": -1.7, "RPBE": -1.44}, "agreement": "The methods agree on the sign. In r²SCAN, PBEsol and RPBE the activation energy is lower along the boundary. They span 0.26 eV, or 15% of the largest.", "with_the_segregation_energy_counted": {"about": "That difference plus the segregation energy is the change in the activation energy of the flux of Ge, while it's dilute and in equilibrium with the perfect crystal. A strongly bound one soon fills its sites, and then gains less.", "easiest_direction_less_the_perfect_crystal_eV": {"r²SCAN": -2.38, "PBEsol": -2.57, "RPBE": -2.23}, "agreement": "The methods agree on the sign. In r²SCAN, PBEsol and RPBE that flux has a lower activation energy along the boundary. They span 0.34 eV, or 13% of the largest."}, "log10_rates": {"about": "The common logarithm of (kT/h) exp(−E/kT), per second, with that activation energy as E. The prefactor is assumed, and entropies and correlation are left out, so it may be off by a few powers of ten.", "at_100_C": {"easiest direction": {"r²SCAN": -13.9, "PBEsol": -16.4, "RPBE": -12.2, "spread": 4.2}, "perfect crystal": {"r²SCAN": -34.4, "PBEsol": -39.4, "RPBE": -31.7, "spread": 7.7}}, "at_400_C": {"easiest direction": {"r²SCAN": -1.7, "PBEsol": -3.1, "RPBE": -0.8, "spread": 2.3}, "perfect crystal": {"r²SCAN": -13.1, "PBEsol": -15.8, "RPBE": -11.6, "spread": 4.2}}}}, "structures": {"of": "Ge as an interstitial, or on a site beside an interstitial Ir atom, at the boundary, relaxed in r²SCAN", "cell_A": [[7.69, 6.0794, 0.0], [-7.69, 6.0794, 0.0], [0.0, 0.0, 27.5599]], "boundary_at_z_A": 13.78, "symbols": "Ir Ir Ir Ir Ir Ir Ir Ir Ir Ir Ir Ir Ir Ir Ir Ir Ir Ir Ir Ir Ir Ir Ir Ir Ir Ir Ir Ir Ir Ir Ir Ir Ir Ir Ir Ir Ir Ir Ir Ir Ir Ir Ir Ir Ir Ir Ir Ir Ir Ir Ir Ir Ir Ir Ir Ir Ir Ir Ir Ir Ir Ir Ir Ir Ir Ir Ir Ir Ir Ir Ir Ir Ir Ir Ir Ir Ir Ir Ir Ir Ir Ir Ir Ir Ir Ir Ir Ir Ir Ir Ir Ir Ir Ir Ir Ir Ir Ir Ir Ir Ir Ir Ir Ir Ir Ir Ir Ir Ir Ir Ir Ir Ir Ir Ir Ir Ir Ir Ir Ir Ir Ir Ir Ir Ir Ir Ir Ir Ir Ir Ir Ir Ir Ir Ir Ir Ir Ir Ir Ir Ir Ir Ir Ir Ir Ir Ir Ir Ir Ir Ir Ir Ir Ir Ir Ir Ir Ir Ir Ir Ir Ir Ir Ir Ir Ir Ir Ir Ir Ir Ir Ir Ir Ir Ir Ir Ge", "lowest_form_A": [[-0.96, 8.61, 0.59], [-2.88, 6.67, 1.09], [-0.96, 10.94, 1.81], [-0.96, 7.9, 25.75], [-2.88, 9.71, 26.47], [-0.96, 11.64, 26.97], [2.88, 2.53, 0.59], [0.96, 0.59, 1.09], [2.88, 4.87, 1.81], [2.88, 1.83, 25.75], [0.96, 3.63, 26.47], [2.88, 5.57, 26.97], [2.88, 8.61, 0.59], [0.96, 6.67, 1.09], [2.88, 10.94, 1.81], [2.88, 7.9, 25.75], [0.96, 9.71, 26.47], [2.88, 11.64, 26.97], [6.73, 8.61, 0.59], [4.81, 6.67, 1.09], [6.73, 10.94, 1.81], [6.73, 7.9, 25.75], [4.81, 9.71, 26.47], [6.73, 11.64, 26.97], [-2.88, 9.1, 2.31], [-0.96, 7.3, 2.91], [-2.88, 11.53, 3.53], [-0.96, 9.71, 4.17], [-2.89, 7.9, 4.74], [-0.96, 12.15, 5.34], [-2.88, 10.33, 5.96], [-0.96, 8.49, 6.57], [-2.9, 6.7, 7.15], [-0.96, 10.93, 7.78], [-2.87, 9.11, 8.37], [-0.96, 7.28, 8.98], [-2.87, 11.56, 9.58], [-0.96, 9.72, 10.21], [-2.88, 7.87, 10.82], [-0.96, 6.12, 11.42], [-2.89, 10.29, 11.94], [-0.96, 8.53, 12.66], [-2.92, 6.6, 13.18], [-2.89, 9.6, 14.37], [-0.96, 11.45, 14.89], [-2.89, 7.28, 15.62], [-0.96, 9.1, 16.12], [-2.88, 10.92, 16.72], [-0.96, 6.69, 17.39], [-2.88, 8.51, 17.99], [-0.96, 10.32, 18.56], [-2.88, 6.07, 19.18], [-0.96, 7.9, 19.8], [-2.89, 9.73, 20.4], [-0.96, 11.53, 20.97], [-2.89, 7.3, 21.61], [-0.96, 9.11, 22.22], [-2.88, 10.94, 22.82], [-0.96, 6.68, 23.39], [-2.88, 8.49, 24.03], [-0.96, 10.34, 24.65], [-2.88, 12.14, 25.25], [0.96, 3.02, 2.31], [2.88, 1.22, 2.9], [0.96, 5.45, 3.53], [2.88, 3.63, 4.17], [0.96, 1.82, 4.74], [2.89, 6.07, 5.34], [0.96, 4.25, 5.96], [2.88, 2.42, 6.58], [0.96, 0.61, 7.16], [2.89, 4.85, 7.78], [0.95, 3.04, 8.41], [2.87, 1.21, 8.98], [0.96, 5.47, 9.54], [2.92, 3.64, 10.17], [0.95, 1.81, 10.85], [2.87, 0.03, 11.39], [1.14, 4.27, 11.91], [2.88, 2.41, 12.65], [1.09, 0.37, 13.19], [1.08, 3.56, 14.4], [2.88, 5.48, 14.93], [0.97, 1.21, 15.58], [2.9, 3.04, 16.15], [0.96, 4.86, 16.75], [2.88, 0.61, 17.35], [0.96, 2.43, 17.99], [2.88, 4.25, 18.57], [0.96, -0.01, 19.16], [2.88, 1.81, 19.78], [0.96, 3.65, 20.4], [2.88, 5.45, 20.98], [0.96, 1.21, 21.6], [2.88, 3.03, 22.22], [0.96, 4.86, 22.82], [2.88, 0.59, 23.38], [0.96, 2.41, 24.03], [2.88, 4.26, 24.66], [0.96, 6.06, 25.25], [0.96, 9.1, 2.31], [2.89, 7.3, 2.9], [0.96, 11.53, 3.53], [2.88, 9.71, 4.17], [0.96, 7.9, 4.73], [2.88, 12.15, 5.34], [0.96, 10.33, 5.96], [2.89, 8.5, 6.58], [0.98, 6.7, 7.15], [2.87, 10.93, 7.78], [0.94, 9.11, 8.37], [2.89, 7.29, 8.98], [0.94, 11.56, 9.58], [2.84, 9.72, 10.17], [0.95, 7.87, 10.82], [2.89, 6.11, 11.39], [0.96, 10.29, 11.94], [2.88, 8.49, 12.64], [0.99, 6.61, 13.19], [0.96, 9.6, 14.37], [2.88, 11.56, 14.93], [0.95, 7.28, 15.62], [2.86, 9.12, 16.15], [0.95, 10.92, 16.72], [2.88, 6.69, 17.35], [0.96, 8.51, 18.0], [2.88, 10.33, 18.57], [0.95, 6.07, 19.18], [2.88, 7.89, 19.78], [0.96, 9.73, 20.4], [2.88, 11.53, 20.98], [0.96, 7.3, 21.61], [2.88, 9.11, 22.22], [0.96, 10.94, 22.82], [2.88, 6.67, 23.38], [0.96, 8.49, 24.03], [2.88, 10.34, 24.66], [0.96, 12.14, 25.25], [4.81, 9.1, 2.31], [6.73, 7.3, 2.91], [4.8, 11.53, 3.53], [6.73, 9.71, 4.18], [4.81, 7.9, 4.74], [6.73, 12.15, 5.35], [4.8, 10.33, 5.96], [6.73, 8.49, 6.59], [4.81, 6.69, 7.16], [6.73, 10.94, 7.76], [4.82, 9.12, 8.41], [6.72, 7.29, 9.04], [4.81, 11.55, 9.55], [6.73, 9.73, 10.21], [4.81, 7.89, 10.85], [6.72, 6.11, 11.47], [4.62, 10.35, 11.91], [6.73, 7.82, 13.87], [4.67, 6.45, 13.19], [4.68, 9.64, 14.4], [6.72, 11.64, 14.9], [4.79, 7.29, 15.58], [6.72, 9.16, 16.16], [4.8, 10.93, 16.75], [6.72, 6.69, 17.35], [4.81, 8.51, 17.99], [6.72, 10.32, 18.58], [4.8, 6.07, 19.16], [6.73, 7.89, 19.78], [4.8, 9.73, 20.41], [6.73, 11.54, 21.0], [4.8, 7.29, 21.6], [6.73, 9.11, 22.21], [4.81, 10.94, 22.82], [6.73, 6.67, 23.38], [4.81, 8.49, 24.03], [6.73, 10.34, 24.66], [4.81, 12.14, 25.25], [-0.97, 4.01, 12.98]], "top_of_the_easiest_route_A": [[-0.96, 8.61, 0.59], [-2.88, 6.67, 1.09], [-0.96, 10.94, 1.81], [-0.96, 7.9, 25.75], [-2.88, 9.71, 26.47], [-0.96, 11.64, 26.97], [2.88, 2.53, 0.59], [0.96, 0.59, 1.09], [2.88, 4.87, 1.81], [2.88, 1.83, 25.75], [0.96, 3.63, 26.47], [2.88, 5.57, 26.97], [2.88, 8.61, 0.59], [0.96, 6.67, 1.09], [2.88, 10.94, 1.81], [2.88, 7.9, 25.75], [0.96, 9.71, 26.47], [2.88, 11.64, 26.97], [6.73, 8.61, 0.59], [4.81, 6.67, 1.09], [6.73, 10.94, 1.81], [6.73, 7.9, 25.75], [4.81, 9.71, 26.47], [6.73, 11.64, 26.97], [-2.88, 9.11, 2.3], [-0.96, 7.31, 2.91], [-2.89, 11.55, 3.52], [-0.97, 9.74, 4.17], [-2.89, 7.93, 4.74], [-0.97, 12.18, 5.34], [-2.9, 10.37, 5.95], [-0.97, 8.53, 6.58], [-2.9, 6.74, 7.15], [-0.97, 10.97, 7.76], [-2.9, 9.17, 8.38], [-0.97, 7.33, 8.99], [-2.93, 11.61, 9.54], [-0.97, 9.75, 10.19], [-2.9, 7.96, 10.82], [-0.98, 6.18, 11.45], [-2.85, 10.39, 11.94], [-0.98, 8.58, 12.66], [-2.9, 6.66, 13.2], [-2.85, 9.57, 14.38], [-1.0, 11.4, 15.03], [-2.85, 7.22, 15.65], [-0.95, 9.03, 16.15], [-2.9, 10.86, 16.74], [-0.94, 6.61, 17.37], [-2.87, 8.45, 18.01], [-0.96, 10.27, 18.58], [-2.87, 6.02, 19.19], [-0.95, 7.84, 19.8], [-2.88, 9.69, 20.42], [-0.96, 11.49, 20.98], [-2.88, 7.26, 21.61], [-0.96, 9.08, 22.22], [-2.88, 10.92, 22.83], [-0.96, 6.65, 23.39], [-2.88, 8.47, 24.03], [-0.96, 10.33, 24.66], [-2.88, 12.13, 25.26], [0.96, 3.03, 2.3], [2.88, 1.23, 2.9], [0.96, 5.47, 3.53], [2.88, 3.66, 4.17], [0.95, 1.85, 4.73], [2.88, 6.1, 5.34], [0.95, 4.28, 5.96], [2.87, 2.46, 6.57], [0.95, 0.66, 7.14], [2.87, 4.9, 7.76], [0.94, 3.1, 8.41], [2.86, 1.29, 8.97], [0.96, 5.56, 9.57], [2.87, 3.73, 10.19], [0.92, 1.88, 10.86], [2.88, 0.04, 11.25], [1.02, 4.37, 11.95], [2.9, 2.74, 12.65], [-0.25, 0.86, 13.31], [1.03, 3.55, 14.41], [2.89, 5.43, 14.89], [0.99, 1.14, 15.64], [2.91, 2.98, 16.14], [0.97, 4.79, 16.73], [2.92, 0.57, 17.39], [0.97, 2.37, 17.99], [2.88, 4.18, 18.58], [0.97, -0.05, 19.18], [2.89, 1.77, 19.8], [0.97, 3.6, 20.42], [2.89, 5.41, 20.98], [0.96, 1.18, 21.61], [2.89, 3.0, 22.23], [0.97, 4.84, 22.83], [2.88, 0.57, 23.39], [0.96, 2.39, 24.03], [2.89, 4.25, 24.66], [0.96, 6.05, 25.26], [0.96, 9.11, 2.3], [2.88, 7.31, 2.9], [0.96, 11.54, 3.53], [2.88, 9.74, 4.18], [0.96, 7.93, 4.74], [2.88, 12.18, 5.34], [0.96, 10.37, 5.96], [2.88, 8.54, 6.58], [0.96, 6.74, 7.16], [2.88, 10.98, 7.77], [0.95, 9.16, 8.38], [2.88, 7.35, 9.0], [0.94, 11.61, 9.57], [2.86, 9.79, 10.2], [0.95, 7.96, 10.84], [2.88, 6.19, 11.44], [0.93, 10.41, 12.0], [2.89, 8.56, 12.66], [0.97, 6.67, 13.19], [0.97, 9.56, 14.39], [2.94, 11.38, 15.12], [0.96, 7.21, 15.63], [2.87, 9.0, 16.17], [0.96, 10.85, 16.76], [2.88, 6.62, 17.37], [0.96, 8.45, 18.01], [2.89, 10.27, 18.58], [0.97, 6.02, 19.18], [2.89, 7.84, 19.79], [0.97, 9.69, 20.41], [2.89, 11.49, 20.99], [0.97, 7.26, 21.61], [2.89, 9.08, 22.22], [0.96, 10.91, 22.82], [2.89, 6.65, 23.39], [0.96, 8.47, 24.03], [2.89, 10.33, 24.66], [0.96, 12.13, 25.26], [4.8, 9.11, 2.3], [6.73, 7.31, 2.9], [4.8, 11.55, 3.53], [6.72, 9.74, 4.17], [4.8, 7.93, 4.74], [6.73, 12.18, 5.34], [4.8, 10.37, 5.96], [6.72, 8.54, 6.57], [4.8, 6.74, 7.15], [6.72, 10.98, 7.76], [4.81, 9.17, 8.41], [6.71, 7.35, 8.98], [4.82, 11.61, 9.55], [6.72, 9.82, 10.23], [4.84, 7.97, 10.88], [6.67, 6.05, 11.21], [4.68, 10.43, 11.96], [6.7, 9.17, 12.8], [4.74, 6.6, 13.2], [4.74, 9.59, 14.41], [6.72, 11.48, 14.82], [4.79, 7.22, 15.64], [6.74, 9.07, 16.12], [4.87, 10.86, 16.77], [6.72, 6.64, 17.37], [4.82, 8.45, 18.0], [6.75, 10.26, 18.58], [4.81, 6.02, 19.18], [6.74, 7.85, 19.79], [4.81, 9.69, 20.42], [6.74, 11.49, 20.98], [4.81, 7.26, 21.6], [6.74, 9.08, 22.23], [4.81, 10.92, 22.82], [6.73, 6.65, 23.39], [4.81, 8.47, 24.03], [6.73, 10.33, 24.66], [4.81, 12.13, 25.26], [2.11, 0.59, 13.42]]}, "run_times": ["search for forms and paths on the learned potential PET-MAD, 34 runs (107 to 177 atoms): 2 to 3,337 s each on 8 vCPUs (AMD EPYC, AMD EPYC 9755, Intel Xeon).", "search for forms and paths on the learned potential PET-MAD, 3 runs (175 to 177 atoms): 70 to 7,426 s each on 16 vCPUs (AMD EPYC 9755, Intel Xeon).", "force constants on the learned potential PET-MAD, from which DFT's optimiser starts, 33 runs (175 to 177 atoms): 52 to 375 s each on 8 vCPUs (AMD EPYC, AMD EPYC 9755, Intel Xeon).", "r²SCAN relaxations of forms, paths and saddles in the DFT code, 43 runs (175 to 177 atoms): 18 to 192 s each on one H100.", "r²SCAN single point, with a search for lower electronic states, in the DFT code, 30 runs (107 to 177 atoms): 42 to 97 s each on one H100.", "PBEsol stresses of the perfect crystal, for its lattice, in the DFT code (1 atoms): 5 s on 16 vCPUs (AMD EPYC).", "PBEsol single point, with a search for lower electronic states, in the DFT code, 9 runs (175 to 177 atoms): 27 to 49 s each on one H100.", "RPBE stresses of the perfect crystal, for its lattice, in the DFT code (1 atoms): 5 s on 16 vCPUs (AMD EPYC).", "RPBE single point, with a search for lower electronic states, in the DFT code, 9 runs (175 to 177 atoms): 27 to 34 s each on one H100.", "r²SCAN single point, with a search for lower electronic states, in the DFT code, 2 runs (108 to 176 atoms): 49 to 62 s each on one H200.", "PBEsol single point, with a search for lower electronic states, in the DFT code (176 atoms): 26 s on one H200.", "RPBE single point, with a search for lower electronic states, in the DFT code (176 atoms): 26 s on one H200.", "r²SCAN relaxations of forms, paths and saddles in the DFT code, 6 runs (107 to 108 atoms): 251 to 1,786 s each on 8 vCPUs (AMD EPYC 9755).", "PBEsol single point, with a search for lower electronic states, in the DFT code, 4 runs (107 to 108 atoms): 218 to 267 s each on 8 vCPUs (AMD EPYC, AMD EPYC 9755).", "RPBE single point, with a search for lower electronic states, in the DFT code, 4 runs (107 to 108 atoms): 215 to 292 s each on 8 vCPUs (AMD EPYC, AMD EPYC 9755, Intel Xeon)."]}